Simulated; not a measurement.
{"compound": "BiCl3", "formula": "BiCl3", "g_per_mol": 315.3, "ligands_with_charges_guessed_from_their_bond_lengths": {"Cl": "[Cl-], bound by 1 Cl"}, "crystal": "The start is a measured structure (Bartl, 1982, doi:10.1007/BF00482726; COD 1534823). As it's used here, it's in Pna2_1 and is made of molecules, with 4 BiCl3 in a primitive cell.", "method": "Plane-wave PAW DFT in VASP 6.6.1, at 520 eV, without spin–orbit coupling. rev-vdW-DF2 relaxed the crystal, with its cell and in its starting symmetry unless a mode at Γ proved clearly unstable, and the free molecule. r²SCAN-D4, r²SCAN+rVV10 and, in all but the dearest crystals, PBE0-D4 are single points on those structures. The compound is taken to stay this crystal and to evaporate whole: melting, other crystal forms, the loss of a ligand and decomposition weren't calculated, so a value doesn't show that it can be sublimed. Each molecule is in a cube that keeps it over 9 Å from its images, with a dipole correction. The crystal's k-mesh is 3×2×2 for its energies, in a primitive cell of 6.3×7.5×8.8 Å. PBE0's exact exchange is cut off at 7 Å in both phases. No larger or smaller molecule was tried in the vapour. Every method shares rev-vdW-DF2's harmonic vibrations. The crystal has no thermal expansion or disorder, which overstates the entropy of sublimation and the pressure. The gas is ideal, with one conformer and any mirror image. Above its melting point the real pressure is the liquid's, which is lower. The vibrations come from finite differences, of 0.015 Å in the gas and 0.015 Å in the crystal, in a cell of 64 atoms at one k-point, with Phonopy and no dipole–dipole correction. Imaginary modes count as real, and none as under 8 cm⁻¹.", "known_errors": ["In a check against measurements, rev-vdW-DF2 met our marks for enthalpies and temperatures, but missed our mark for changes between like compounds. They're mostly halides, carbonyls, cyclopentadienyls and β-diketonates, with no amide or alkoxide. Some vibrations, single points and gases' shapes were redone after its first scores.", "On 69 measured crystals the enthalpy's mean error was 13% in rev-vdW-DF2, 13% in r²SCAN-D4, 19% in r²SCAN+rVV10 and 11% in PBE0-D4, with biases of +8%, +3%, +17% and +3%. Part of that is the measurements', as two of one compound differ by 13% on average, in the 39 that have several. In rev-vdW-DF2 the change between 92 like pairs was off by 14 kJ/mol (81% of its mean size), with the right sign in 40 of the 53 changes of 10 kJ/mol or more.", "On 29, the kelvins at which a measured pressure is reached were off by 8%, 12%, 8% and 12%, in that order of methods, and the pressures by a mean 1.0, 1.6, 1.0 and 1.7 powers of ten. For the 16 metal-organics, hypothetical packings included, log10 of the calculated pressure over the measured one averaged +1.2, +1.9, +0.1 and +2.4, and 9 M(acac)3's entropies of sublimation were 12 to 20% too high, which r²SCAN+rVV10's high enthalpies offset.", "Hypothetical packings were off by 24% in 25 enthalpies and 15% in 6 temperatures, in rev-vdW-DF2. The worst temperature, ZrBr4's, was off by -44%.", "A second DFT program, our DFT code, repeated 44 early crystals' static energies on the same structures. It differed by a mean 1.5% in r²SCAN+rVV10, but was always lower in rev-vdW-DF2: by 4 to 7% for compounds with carbon, and by up to 18% for halides.", "In small crystals, 680 eV (six tested) or finer grids (five) moved the static energies by 0.6% at most. Another 3 Å on the least vacuum and the mesh's least repeat (eleven) moved them by up to 0.3%, or 2% in SbI3. A larger cell for the vibrations moved six crystals' entropies by up to 1.6%, and their lowest optical modes by up to 7%, but in 39 whose first cell had forces of over 0.04 eV/Å it moved the entropy by up to 6%, and in 17 of those a low mode by 10 to 58%. ", "For a random 30 early molecules of over 35 atoms, a longer search of the gas's shapes, from another seed, gained at most 0.6 kJ/mol (0.3% of the static energy). "], "spin": {"net_unpaired_electrons": "0", "about": "No other spin of the crystal's own molecule was calculated."}, "sublimation": [{"change": "BiCl3, crystal → BiCl3, gas", "static_energy_kJ_per_mol": {"rev-vdW-DF2": 123.8, "r²SCAN-D4": 117.7, "r²SCAN+rVV10": 130.5, "PBE0-D4": 128.8, "range": "12.8 kJ/mol, 10% of their mean size"}, "enthalpy_at_298_K_kJ_per_mol": {"rev-vdW-DF2": 119.1, "r²SCAN-D4": 113.0, "r²SCAN+rVV10": 125.7, "PBE0-D4": 124.0, "range": "12.7 kJ/mol, 11% of their mean size"}, "entropy_at_298_K_and_1_bar_J_per_mol_K": 187, "zero_point_change_kJ_per_mol": -2.1}], "vapour_pressure_over_the_crystal": {"°C": [25, 175, 225, 275], "log10_Pa": {"rev-vdW-DF2": [-6.1, 0.8, 2.2, 3.3], "r²SCAN-D4": [-5.0, 1.5, 2.8, 3.9], "r²SCAN+rVV10": [-7.3, 0.1, 1.5, 2.7], "PBE0-D4": [-7.0, 0.3, 1.7, 2.8], "range": [2.3, 1.4, 1.3, 1.2]}, "K_at_which_it_is_133_Pa_(1_Torr)": {"rev-vdW-DF2": 495, "r²SCAN-D4": 469, "r²SCAN+rVV10": 524, "PBE0-D4": 517, "range": "55 K, 11% of their mean size"}}, "parts_of_the_first_static_energy_kJ_per_mol": {"parting_the_rigid_molecules_in_rev-vdW-DF2": 195.9, "their_relaxing_in_the_gas_in_rev-vdW-DF2": -72.1, "the_D4_term_of_r²SCAN-D4": 36.5, "the_D4_term_of_PBE0-D4": 87.2}, "in_rev-vdW-DF2": {"mean_bonds_Å": {"measured": {"Bi–Cl": 2.504}, "relaxed_crystal": {"Bi–Cl": 2.616}, "gas": {"Bi–Cl": 2.453}}, "crystal": {"density_g_per_cm3": 5.014, "short_contacts_between_molecules_Å": {"Cl···Cl": 3.39, "Bi···Cl": 3.01}, "lowest_optical_modes_at_Γ_cm-1": "27 27 37 46 54 56 56 65 66 75 76 83", "space_group": "Pnma", "hall_symbol": "-P 2ac 2n", "cell_Å_and_degrees": [7.54, 8.8, 6.295, 90.0, 90.0, 90.0], "fractional_sites": "Bi 0.0748 0.2500 0.0112; Cl 0.9561 0.2500 0.6321; Cl 0.8237 0.4382 0.1433"}, "gas": {"BiCl3": {"search": "The learned potential OrbMol-v2 relaxed 8 shaken starts, with any groups turned, and no other isomer tried. DFT relaxed the shape that it has in the crystal's start, and the potential's lowest. They ended within 0.3 kJ/mol.", "ligand_atoms_at_bonding_distance": "Bi has 3 Cl", "dipole_D": 3.76, "symmetry_within_0.3_Å": {"symmetry_number": 3}, "lowest_modes_cm-1": "95 95 109 308 308 331", "structure_Å": "Bi 0.244 -0.255 -0.191; Cl 0.379 -0.082 2.252; Cl -2.182 -0.550 -0.398; Cl 0.363 2.136 -0.728"}}}, "doubts": ["Some of these results are doubtful; see the notes after them."], "notes_on_the_results": {"doubts": ["In the relaxed crystal Bi–Cl is over 4% from the measured length, so the spin, the functional or the measured structure may be wrong.", "In the gas Bi–Cl is over 6% from the crystal's length, so the molecule's own bonding changes as it leaves."]}, "run_times": ["r²SCAN single point on a molecule, to choose its spin, in VASP (4 atoms): 34 s on 16 vCPUs (AMD EPYC).", "rev-vdW-DF2 relaxation of a crystal and its cell in VASP (16 atoms): 219 s on 16 vCPUs (AMD EPYC).", "rev-vdW-DF2 force constants of a crystal by finite differences in VASP (64 atoms): 713 s on 16 vCPUs (AMD EPYC).", "phonons and free energies from the force constants, in Phonopy (16 atoms): 2 s on 4 vCPUs (AMD EPYC).", "single points on a crystal, up to r²SCAN+rVV10, in VASP (16 atoms): 60 s on 16 vCPUs (AMD EPYC).", "single points on a crystal, up to PBE0, in VASP (16 atoms): 412 s on 16 vCPUs (AMD EPYC).", "rev-vdW-DF2 single point on a molecule in its crystal's shape, in VASP (4 atoms): 60 s on 16 vCPUs (Intel Xeon).", "a search of a molecule's shapes, with the learned potential OrbMol-v2 (4 atoms): 12 s on 8 vCPUs (AMD EPYC).", "rev-vdW-DF2 relaxation of a molecule in VASP, 2 runs (4 atoms): 91 to 151 s each on 16 vCPUs (AMD EPYC, Intel Xeon).", "rev-vdW-DF2 force constants of a molecule by finite differences in VASP (4 atoms): 371 s on 16 vCPUs (AMD EPYC).", "single points on a molecule, up to r²SCAN+rVV10, in VASP (4 atoms): 125 s on 16 vCPUs (AMD EPYC).", "single points on a molecule, up to PBE0, in VASP (4 atoms): 92 s on 16 vCPUs (AMD EPYC)."]}